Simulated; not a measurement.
{"formula": "Cs2CrSnCl6", "space_group": "I4/mmm", "property": "relaxed structure and formation energy", "method": {"name": "r²SCAN+U+rVV10 (U = 1 eV on Cr)", "program": "dft", "known_error": "On oxides and halides with a U in our tests, it missed measured formation enthalpies by 0.03 eV per atom and volumes by 2% on average. Its competing phases and elements may have used any of our builds. Put on one zero, their energies agreed within 0.13 meV per atom in nine of ten, but about one magnetic run in fifty ended in another state."}, "notes": ["The values with spin–orbit coupling rest on a further run, with no atom moved and the spins started along c. All the others leave it out.", "The hull is built from a list of measured and predicted phases of these elements, in the same method. Most of those were relaxed by a learned potential and then loosely by DFT, which in a few left the potential's cell as it was.", "The energies of the metals with a U, and of O₂, F₂ and Cl₂, each have a shift that is fitted to measured formation enthalpies.", "A label such as Cl1 counts that element's sites, in the structure's order.", "The formation energy is relative to bcc Cs, Cr's fitted energy, grey Sn and Cl₂'s fitted energy.", "Our list of phases has no other structure of this formula, so none was compared.", "Its gap is called direct or indirect in the zone of the magnetic cell, which is twice as large as the crystal's primitive cell and folds its bands.", "In our tests on five chlorides and bromides, the gap in r²SCAN with a U was up to 1.5 eV too narrow.", "r²SCAN+U+rVV10 can choose the wrong magnetic order, or give one to a crystal that really has none.", "With a U, an order of the d orbitals can distort a crystal far more than it really does."], "caution": "Some of these results are doubtful; see the notes after them.", "values": {"formation_energy_eV_per_atom": -1.707, "energy_above_hull_meV_per_atom": 29, "band_gap_eV": 0.24, "gap_is_direct": false, "least_direct_gap_eV": 0.6, "density_g_per_cm3": 3.66, "volume_Å3_per_atom": 29.41, "magnetic_order": "antiferromagnetic", "kind_of_order_is_decided_in_this_method": null, "net_moment_μB_per_formula_unit": 0.0, "formation_energy_with_spin_orbit_eV_per_atom": -1.704, "band_gap_with_spin_orbit_eV": 0.23, "dimensions_of_bonding": 3, "is_polar": false, "nearest_neighbours_Å": {"Cr–Cl": 2.42, "Sn–Cl": 2.75, "Cs–Cl": 3.68}, "neighbours": {"Cs": "12 Cl (4 at 3.68 and 8 at 3.77 Å) [CsCl₁₂ cuboctahedron]", "Cr": "6 Cl (4 at 2.42 and 2 at 2.68 Å) [CrCl₆ octahedron, uneven bonds]", "Sn": "6 Cl (2 at 2.75 and 4 at 2.78 Å) [SnCl₆ octahedron]", "Cl1": "1 Cr at 2.68 Å, 1 Sn at 2.75 Å (Cr–Cl–Sn 180°) and 4 Cs at 3.68 Å", "Cl2": "1 Cr at 2.42 Å, 1 Sn at 2.78 Å (Cr–Cl–Sn 180°) and 4 Cs at 3.77 Å"}, "lowest_mixture_of_other_formulas": [{"formula": "Cs3Cr2Cl9", "space_group": "P6_3/mmc", "share_of_atoms": 0.7, "formation_energy_eV_per_atom": -1.889, "structure_is_from": "the Materials Project"}, {"formula": "CsSnCl3", "space_group": "P2_1/c", "share_of_atoms": 0.25, "formation_energy_eV_per_atom": -1.657, "structure_is_from": "the Materials Project"}, {"formula": "Sn", "share_of_atoms": 0.05}], "energy_above_that_mixture_meV_per_atom": 29}, "structure": {"cell": {"a": 7.356, "c": 10.871}, "sites": [["Cs", "4d", 0, 0.5, 0.25], ["Cr", "2a", 0, 0, 0], ["Sn", "2b", 0, 0, 0.5], ["Cl", "4e", 0, 0, 0.2468], ["Cl", "8h", 0.2326, 0.2326, 0]], "relaxed_in": "r²SCAN+U+rVV10 (U = 1 eV on Cr)", "before_relaxation": {"source": "a calculated one from the Alexandria database", "space_group": "Fm-3m", "cell": {"a": 10.668}, "sites": [["Cs", "8c", 0.25, 0.25, 0.25], ["Cr", "4a", 0, 0, 0], ["Sn", "4b", 0.5, 0.5, 0.5], ["Cl", "24e", 0.2348, 0, 0]]}}, "notes_on_the_results": {"notes": ["A learned potential took the first steps in at least one of the crystal's relaxations, and DFT finished the one that gave this structure. The crystal may be unstable against a distortion of lower symmetry.", "The starting structure has space group Fm-3m with 10 atoms in the primitive cell.", "Through its 6 Cl, Cr shares corners with 6 Sn. Through its 6 Cl, Sn shares corners with 6 Cr. That count leaves out Cs.", "Occupations of the d shells' natural orbitals, out of 1 for each spin, with U = 1 eV on Cr: Cr, majority 0.99 × 3, 0.95, 0.30 and minority 0.16, 0.10, 0.05, 0.04 × 2.", "The electrons with a U may settle in several states, and this is the lowest that a search found in this cell. The orbitals with a U have less symmetry than the starting structure, and the atoms were free to follow.", "The search for the ground state also went on from the structure and moments of another calculation of this crystal, which had ended lower than its usual starts, and whose times aren't counted here. That calculation began from its own structure, in space group I4/mmm, which may have been a measured one.", "The gap depends on the magnetic order: parallel spins lie nearly as low, and may have none."]}, "run_times": {"relaxation_and_ground_state": ["The learned potential PET-OMat, first guess at the structure, which DFT may not use (10 atoms): 11 s on 4 vCPUs (Intel Xeon).", "r²SCAN+U+rVV10 single point, 19 runs (10 atoms, spin-polarised): from 8 s (16 k-points, light settings) to 30 s (128 k-points, light settings) on 4 vCPUs (Intel Xeon), summing to 6.0 min.", "r²SCAN+U+rVV10 single point, 12 runs (spin-polarised): from 8 s (10 atoms, 7×7×7 k-mesh) to 51 s (20 atoms, 150 k-points) on 16 vCPUs (Intel Xeon), summing to 5.3 min.", "r²SCAN+U+rVV10 search for the lowest filling of the orbitals, 4 runs (10 atoms, 2×2×2 k-mesh, spin-polarised, light settings): 23 s to 2.1 min each on 4 vCPUs (Intel Xeon), summing to 5.3 min.", "r²SCAN+U+rVV10 search for the lowest filling of the orbitals (20 atoms, 4 k-points, spin-polarised, light settings): 54 s on 16 vCPUs (Intel Xeon).", "r²SCAN+U+rVV10 relaxation (10 atoms, 5×5×5 k-mesh, spin-polarised, 4 steps): 51 s on 16 vCPUs (Intel Xeon).", "r²SCAN+U+rVV10 single point, 4 runs (10 atoms, spin-polarised, light settings): from 24 s to 37 s (both of those: 4×4×4 k-mesh) on 4 vCPUs (Intel Xeon), summing to 2.1 min.", "r²SCAN+U+rVV10 single point (20 atoms, 64 k-points, spin-polarised, light settings): 21 s on 16 vCPUs (Intel Xeon).", "r²SCAN+U+rVV10 relaxation, 3 runs (spin-polarised): from 22 s (10 atoms, 5×5×5 k-mesh, 5 steps) to 60 s (20 atoms, 64 k-points, 9 steps) on 16 vCPUs (Intel Xeon), summing to 1.8 min.", "r²SCAN+U+rVV10 relaxation, 5 runs (spin-polarised): from 10 s (10 atoms, 75 k-points, 5 steps) to 2.3 min (20 atoms, 72 k-points, 4 steps) on 16 vCPUs (Intel Xeon), summing to 3.8 min.", "r²SCAN+U+rVV10 single point, 16 runs (spin-polarised): from 6 s (10 atoms, 128 k-points, light settings) to 34 s (20 atoms, 150 k-points) on 16 vCPUs (Intel Xeon), summing to 3.6 min.", "r²SCAN+U+rVV10 single point (10 atoms, 3×3×3 k-mesh, spin-polarised): 10 s on 4 vCPUs (Intel Xeon).", "r²SCAN+U+rVV10 single point with band energies, 4 runs (20 atoms, spin-polarised): from 18 s (72 k-points, bands at 20 k-points) to 1.9 min (32 k-points, bands at 14 k-points) on 16 vCPUs (Intel Xeon), summing to 3.6 min.", "r²SCAN+U+rVV10+SOC single point with band energies (20 atoms, 32 k-points, bands at 14 k-points): 16 min on 16 vCPUs (Intel Xeon).", "Together these used 11 vCPU-hours."]}}